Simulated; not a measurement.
{"formula": "HfFe6P4", "space_group": "P-6m2", "property": "magnetic moments under pressure", "method": {"name": "r²SCAN, from cells of slightly less and more volume with the shape and atoms relaxed, at 0 K", "program": "dft", "known_error": "In our tests of r²SCAN on three strongly magnetic metals, the net moment's fall with pressure was within 12% of the measured one in two of them, but three times too small in YFe₂, and in 29 crystals whose d ln m/d ln V was 1 or more, another meta-GGA found no magnetic order in half, and typically differed by a factor of two in the rest."}, "notes": ["The values leave out spin–orbit coupling.", "The remaining notes are on the crystal's structure and ground state.", "r²SCAN puts the magnetic metals Cr, Fe and Co too low in energy beside many of their compounds, so one that has been made can seem unstable, most of all where that element is among its competing phases.", "r²SCAN can give a metal moments that are too large, or that the real one lacks, and can choose the wrong order."], "caution": "The crystal's structure or ground state is in some doubt; see the notes after the results.", "values": {"log_moment_slope_with_log_volume": 3.19, "hydrostatic_bulk_modulus_GPa": 157}, "structure": {"cell": {"a": 6.523, "c": 3.523}, "sites": [["Hf", "1a", 0, 0, 0], ["Fe", "3j", 0.5403, 0.4597, 0], ["Fe", "3k", 0.2016, 0.7984, 0.5], ["P", "1c", "1/3", "2/3", 0], ["P", "3k", 0.8177, 0.1823, 0.5]], "relaxed_in": "r²SCAN", "starting_structure": "a calculated one, made by putting other elements into a structure from the Materials Project or the Crystallography Open Database and relaxing it with the learned potential PET-OMat"}, "ground_state": {"method": "r²SCAN", "program": "dft", "energy_above_hull_meV_per_atom": 40, "magnetic_order": "antiferromagnetic"}, "notes_on_the_results": {"notes": ["With 2% less and more volume (steps of 0.02 in ln V), and the shape and atoms relaxed, in the same magnetic order, the pressure changes by +3.30 and −2.98 GPa, which is a bulk modulus of 157 GPa. Each 1% of volume changes a by 0.35% and c by 0.30%.", "The integral of the spin density's size, which is 0.97 μB per atom, changes by −6.51% when squeezed and by +6.27% when stretched, so d ln m/d ln V is 3.19.", "The remaining notes are on the crystal's structure and ground state.", "In its magnetic order, a distortion shifts atoms by up to 0.03 Å, which is averaged out in the structure that is given."]}, "run_times": {"this_property": ["r²SCAN relaxation in a fixed cell, 5 runs (22 atoms, 448 k-points, spin-polarised): from 50 s (4 steps) to 88 s (5 steps) on 16 vCPUs, summing to 5.5 min."]}}